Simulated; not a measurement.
{"step": "Al(N(CH3)2)* + H* → Al* + HN(CH3)2*", "face": "θ-CuAl₂(101)", "about": "Part of a network of reactions for the thermal atomic layer deposition of CuAl2 on itself. The slab was cut from the crystal at rev-vdW-DF2's lattice (a = 6.044, c = 4.870 Å), and is 6.3 Å thick, with its lowest 42% of atoms held and Al and Cu outermost. In rev-vdW-DF2 its surface energy is 20% above that of the lowest face that was tried, (001), at chemical potentials midway between those of the film's equilibria with its two neighbouring solids. In rev-vdW-DF2's tests of this slab with Cl, CO and an adatom, a finer k-mesh than the energies' moved an energy of adsorption by up to 0.03 eV (2.5%), a wider cell (where the site was the same) by 0.01 eV (1.1%), and more held layers by 0.11 eV (10.4%), where the percentages are of those energies' mean size. By rev-vdW-DF2's static energies this ending would take up more Al even at the film's Al-poor limit, so a lone fragment here binds to a face that would probably be partly covered. The film is taken to be this form of the crystal, though it may grow in another, or be amorphous.", "method": "Plane-wave PAW DFT in our DFT code. rev-vdW-DF2 made the structures and vibrations, from starts that learned potentials proposed, and r²SCAN+rVV10, optB88-vdW and RPBE are single points on those structures. optB88-vdW is close kin to rev-vdW-DF2, so their agreement shows little, and RPBE has no dispersion, so it binds large fragments too weakly. A star marks what is adsorbed. Each fragment is alone in its cell on a clean face, where a film that grows is crowded and rough. Energies are electronic, with no zero-point energy unless they say so. The slab is Al48Cu24, with its lowest 30 atoms held, in a cell of 1.41 nm² by 22.5 Å, with a dipole correction. Its k-mesh is 2×2 shifted for structures and 3×3 shifted for energies, which are extrapolated from a Gaussian smearing of 0.2 eV. Each energy had a search for lower electronic states. rev-vdW-DF2's also tested for a magnet, and the other methods have spin only where it found one. Wavenumbers are with the slab held still, so by the reduced mass the stretch of a bond to one of its atoms is too low, by up to about half where that atom is much the lighter. Reactants and products are each at their lowest found, and apart, from runs that aren't among those timed here. Atoms count as bonded within 1.22 times the sum of their covalent radii plus 0.1 Å, and hollows of different stacking aren't told apart.", "search": "The learned potential PET-MAD began 36 scans and 80 guesses with the bonds half made, and refined the lowest. Another learned potential climbed from 32 copies of the lowest tops. DFT tried 2 of the lowest paths, and a lower one may exist. Moves between sites and conformers are taken to be faster than the step. One calculator jumped between all these structures, which is the likely cause of any warning on its trajectory's energy.", "known_errors": ["Against 15 barriers of small molecules on Ru, Rh, Ir and NiAl, derived from measurements (three are those of functionals that match molecular beams, one of them RPBE), the mean absolute error was 0.41 eV (46% of the mean size) in rev-vdW-DF2, 0.50 (55%) in r²SCAN+rVV10, 0.35 (39%) in optB88-vdW and 0.16 (18%) in RPBE. On average rev-vdW-DF2 put the 7 from the gas 0.56 eV (77%) too low, the 5 splittings on the surface 0.29 eV (31%) too low and the 3 recombinations 0.28 eV (22%) too high. In rev-vdW-DF2, 29 differences between them of over 0.2 eV (0.87 on average) were 58% off, and 86% had the right sign. So rev-vdW-DF2 missed our pass mark (0.2 eV and 25%, with differences under 50% off and 85% right in sign). RPBE met it. Trends between faces are barely tested. No measured case had a halogen, a precursor or a large ligand, or was on Mo or a silicide.", "In all 26 whole reactions that were checked against tabulated enthalpies (of metal halides, carbonyls and RuO₄), all four methods put the way from the gaseous precursor to the film too far uphill, by a mean 1.6 to 1.9 eV a molecule (47% to 57% of the mean size). Their spread doesn't show this error, and how it's shared among the steps is unknown.", "A random 162 steps were searched again on PET-MAD alone, about three times as hard and from another seed. In rev-vdW-DF2 its top was over 0.1 eV lower (about 14% of a typical barrier) in 24, and that much higher in 11. Only 10 of the lower ones were converged saddles that lead to the products, and those were at most 0.5 eV lower.", "As a test of the program alone, VASP made r²SCAN+rVV10 single points on the same structures for 1099 steps of smaller fragments without spin. Its barriers differed from our DFT code's by a mean 0.004 eV (0.6% of their mean size), and by at most 0.03."], "outcome": "The top is a saddle that was converged on DFT's forces, with a negative curvature along its mode. DFT relaxations from its two sides gave the structures before and after it. Those could stop at 0.05 eV/Å, so either may be a shelf and no true minimum. It's the highest point of a path of several stages, not all of which DFT followed.", "top_above_the_reactants_eV": {"r²SCAN+rVV10": 1.51, "optB88-vdW": 1.42, "RPBE": 1.18}, "reaction_energy_eV": {"rev-vdW-DF2": 0.2, "r²SCAN+rVV10": 0.23, "optB88-vdW": 0.23, "RPBE": 0.06, "range": "0.17 eV, 94% of their mean size (0.03 eV without RPBE)", "signs": "agree"}, "rates": {"about": "By transition-state theory, at kT/h over the highest in free energy of the top and the two sides, with no tunnelling, diffusion or count of equivalent paths. Where two fragments meet, a constant is per site, and is to be multiplied by both coverages. The adsorbate's atoms vibrate harmonically on a rigid slab, with imaginary modes and those under 50 cm⁻¹ raised to that, which understates the entropy of what is loosely bound.", "°C": [200, 300, 400], "forward": {"rev-vdW-DF2_zero_point_change_to_the_top_eV": -0.09, "rev-vdW-DF2_prefactor_over_the_top_at_300_°C_per_s": "9.5e+13", "log10_rate_constant_per_s": {"rev-vdW-DF2": [0.2, 2.7, 4.4], "r²SCAN+rVV10": [-1.3, 1.4, 3.4], "optB88-vdW": [-0.3, 2.3, 4.1], "RPBE": [2.2, 4.3, 5.8], "range": [3.5, 2.9, 2.4], "range_without_RPBE": [1.5, 1.3, 1.0]}}, "backward": {"rev-vdW-DF2_zero_point_change_to_the_top_eV": -0.25, "rev-vdW-DF2_prefactor_over_the_top_at_300_°C_per_s": "9.0e+12", "log10_rate_constant_per_s": {"rev-vdW-DF2": [3.0, 4.9, 6.1], "r²SCAN+rVV10": [1.9, 3.9, 5.3], "optB88-vdW": [2.9, 4.7, 6.0], "RPBE": [3.6, 5.3, 6.5], "range": [1.7, 1.4, 1.2], "range_without_RPBE": [1.1, 1.0, 0.8]}}}, "in_rev-vdW-DF2": {"apart": {"Al(N(CH3)2)*": "Al to 5 Al and 1 Cu; N to 1 Al", "H*": "H to 1 Al and 1 Cu", "Al*": "Al to 5 Al and 1 Cu", "HN(CH3)2*": "N to 1 Al"}, "along_the_path": {"before": {"eV_against_the_top_on_the_structures_mesh": -0.62, "parting_Al1–N6_Å": 1.81, "forming_N6–H11_Å": 2.7, "bonded": "Al to 5 Al and 1 Cu; H to 1 Al and 1 Cu"}, "top": {"eV_against_the_top_on_the_structures_mesh": 0.0, "parting_Al1–N6_Å": 1.89, "forming_N6–H11_Å": 1.59, "bonded": "Al to 4 Al and 1 Cu"}, "after": {"eV_against_the_top_on_the_structures_mesh": -1.17, "parting_Al1–N6_Å": 2.07, "forming_N6–H11_Å": 1.03, "bonded": "Al to 5 Al and 1 Cu"}}, "at_the_top": {"bonds_to_the_slab_Å": {"Al1–Al(s)": [2.61, 2.7, 2.79, 2.86], "Al1–Cu(s)": [2.76]}, "own_bonds_Å": {"Al1–N6": 1.89, "C2–N6": 1.46, "N6–C7": 1.46}, "bader_charge_e": 0.13, "bader_charges_e": {"Al1": 0.91, "C2": 0.32, "N6": -1.26, "C7": 0.32}, "work_function_eV": {"clean": 4.6, "with_it": 4.04}, "d_band_centre_of_the_bonded_atoms_when_clean_eV": -3.3, "largest_move_of_a_slab_atom_Å": 0.4, "wavenumbers_cm-1": "1087i 52 73 84 128 130 160 192 215 237 300 361 562 710 907 954 1032 1066 1123 1138 1219 1384 1408 1417 1432 1434 1453 2894 2898 2946 2952 2982 2985", "structure_Å": "Al1 0.00 0.00 0.56; C2 1.34 -0.49 3.09; H3 1.99 0.04 3.82; H4 1.99 -1.10 2.44; H5 0.66 -1.16 3.64; N6 0.60 0.48 2.29; C7 -0.11 1.46 3.09; H8 0.57 1.94 3.81; H9 -0.54 2.25 2.45; H10 -0.94 1.00 3.66; H11 1.61 1.18 1.28; Al(s) 0.68 0.57 -1.99; Al(s) -1.33 2.09 -0.72; Al(s) 1.70 -1.88 -0.76; Cu(s) 2.60 0.49 -0.20; Al(s) -1.98 -1.61 0.04"}}, "run_times": ["a search for a fragment's poses with the learned potential PET-MAD (82 atoms): 578 s on 16 vCPUs (AMD EPYC).", "a search for a step's saddles with the learned potential PET-MAD (83 atoms): 3,447 s on 16 vCPUs (Intel Xeon).", "rev-vdW-DF2 search for a saddle and its ends in our DFT code, with the learned potential PET-MAD choosing the steps (83 atoms): 2,491 s on 16 vCPUs (Intel Xeon).", "rev-vdW-DF2 relaxation of a slab in our DFT code (72 atoms): 53 s on 16 vCPUs (Intel Xeon).", "rev-vdW-DF2 single point on a slab in our DFT code, with a search for lower electronic states, 3 runs (72 to 83 atoms): 18 to 276 s each on 16 vCPUs (AMD EPYC, Intel Xeon).", "r²SCAN+rVV10 single point on a slab in our DFT code, with a search for lower electronic states, 2 runs (72 to 83 atoms): 152 to 178 s each on 16 vCPUs (Intel Xeon).", "optB88-vdW single point on a slab in our DFT code, with a search for lower electronic states, 2 runs (72 to 83 atoms): 28 to 86 s each on 16 vCPUs (AMD EPYC, Intel Xeon).", "RPBE single point on a slab in our DFT code, with a search for lower electronic states, 2 runs (72 to 83 atoms): 21 to 68 s each on 16 vCPUs (AMD EPYC).", "searches for saddles and their ends with a learned potential, and not DFT (83 atoms): 29 s on one shared H100.", "rev-vdW-DF2 force constants of an adsorbate by finite differences in our DFT code, 2 runs (83 atoms): 582 to 777 s each on 16 vCPUs (Intel Xeon)."]}